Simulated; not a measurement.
{"formula": "GdAg2InO4", "space_group": "P-3m1", "property": "orbital make-up of the electronic states", "method": {"name": "r²SCAN, with Löwdin's projections of the states", "program": "our DFT code", "known_error": "In our tests on 61 crystals, our DFT code and VASP agreed within 0.05 eV on a centre and 1 point on a share nine times in ten, but another choice of orbitals often changes a share by 10 to 60% of itself, and typically moves a centre by 0.1 eV, or by 0.3 for an early metal's d and 0.7 for a metal's p."}, "notes": ["Our DFT code projects the states on free atoms' orbitals, made orthogonal by Löwdin's method, and our own script averages over energy, so counts and shares are approximate.", "A shell's centre is the mean energy of the middle 80% of its filled states, over all its element's atoms, and its marks are the means around their 10% and 90% points. Its count includes its share of the bonds, so a formally empty shell has one too.", "What a shell has below the lowest energy that is counted, as in the 2s bands of N, O and F, is left out, so its count can be short.", "r²SCAN puts Gd's filled 4f states about 3 eV too high, and its empty ones too low.", "Energies are from the valence-band top, and states are counted down to −12 eV, or −17 for In 5s. A shell may have gaps between its marks, so its centre is a mean and needn't be a level. Weight in a distant band can pull a mark far out, and the centre too.", "The shares of the highest filled and the lowest empty state are means over any states that are degenerate with them. Those within 0.3 eV can differ, since a flatter band nearby can outweigh that state.", "The d shell of Gd is wide enough to take in part of the neighbours' states, so its weight in the filled states can be too high.", "These states are calculated without spin–orbit coupling, which would split Gd 4f and In 5p.", "The remaining notes are on the crystal's structure and ground state.", "The gap of an oxide of Zn, Cd, In or tetravalent Sn in r²SCAN is often half the real one.", "r²SCAN can choose the wrong magnetic order, or give one to a crystal that really has none."], "caution": "Some of these results are doubtful; see the notes after them.", "structure": {"cell": {"a": 3.438, "c": 12.526}, "sites": [["Ag", "2d", "1/3", "2/3", 0.2541], ["Gd", "1a", 0, 0, 0], ["In", "1b", 0, 0, 0.5], ["O", "2d", "1/3", "2/3", 0.0896], ["O", "2d", "1/3", "2/3", 0.42]], "relaxed_in": "r²SCAN", "starting_structure": "a calculated one from the Open Quantum Materials Database"}, "values": {"filled_shells": {"Ag 4d": {"electrons_per_atom": 9.7, "centre_eV": -2.59, "lower_mark_eV": -4.2, "upper_mark_eV": -0.9}, "Gd 5d": {"electrons_per_atom": 1.2, "centre_eV": -3.0, "lower_mark_eV": -4.5, "upper_mark_eV": -1.1}, "Gd 4f": {"electrons_per_atom": 7.1, "centre_eV": -2.36, "lower_mark_eV": -2.9, "upper_mark_eV": -1.6}, "In 5s": {"electrons_per_atom": 0.6, "centre_eV": -5.3, "lower_mark_eV": -5.8, "upper_mark_eV": -2.8}, "In 5p": {"electrons_per_atom": 0.7, "centre_eV": -3.51, "lower_mark_eV": -5.1, "upper_mark_eV": -1.6}, "O 2p": {"electrons_per_atom": 4.9, "centre_eV": -2.75, "lower_mark_eV": -5.0, "upper_mark_eV": -0.8}}, "shares_within_0.3_eV_of_the_valence_band_top_percent": {"Ag 4d": 48, "O 2p": 35, "Gd 4f": 1, "Gd 5d": 1, "the rest": 15}, "shares_within_0.3_eV_of_the_conduction_band_bottom_percent": {"In 5s": 34, "Ag 4d": 13, "O 2p": 10, "In 5p": 2, "Gd 5d": 1, "the rest": 40}, "shares_of_the_highest_filled_state_percent": {"Ag 4d": 47, "O 2p": 36, "Gd 4f": 1, "Gd 5d": 1, "the rest": 15}, "shares_of_the_lowest_empty_state_percent": {"In 5s": 36, "Ag 4d": 14, "O 2p": 5, "Gd 5d": 2, "the rest": 44}}, "ground_state": {"method": "r²SCAN", "program": "our DFT code", "energy_above_hull_meV_per_atom": 37, "magnetic_order": "antiferromagnetic"}, "notes_on_the_results": {"notes": ["The rest of the states lies in shells that aren't named, such as most elements' outer s, or in no orbital, as between the atoms. At the conduction-band bottom it is so large that the named shells are a poor description. Most metals' empty p shells aren't projected on, so their neighbours' counts and shares take in part of that weight."]}, "run_times": {"this_property": ["Our DFT code, r²SCAN single point with density of states (16 atoms, 320 k-points, 2,560-point k-mesh for the density of states, spin-polarised): 7.4 min on 16 vCPUs (Intel Xeon)."]}}